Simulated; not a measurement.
{"formula": "Na2Zn3(SeO3)4", "space_group": "C2/c", "property": "the gap in a hybrid whose exact exchange follows the crystal's screening at every distance", "method": {"name": "a range-separated dielectric-dependent hybrid, starting from the crystal as relaxed in r²SCAN", "program": "dft", "run_in": "DD-RSH-CAM with spin–orbit coupling", "in_general": "DD-RSH-CAM (Chen et al., 2018, Phys. Rev. Materials 2, 073803) has full exact exchange at short range, and at long range a share 1/ε∞, by r²SCAN. Elements beyond Ni bring spin–orbit coupling, except beside some lanthanides. Zero-point motion is omitted. On 37 semiconductors without O or Cu, at measured cells, its mean error was 0.16 eV, and plain HSE06's 0.22. Many oxides' gaps are 0.5 to 1 eV too wide. The DFT code gives the permittivity, the screening and the levels. Our own scripts fit the range, and find the band edges, taking levels between the k-mesh's points from a like hybrid of shorter range."}, "notes": ["The DFT code calculated the crystal as relaxed in r²SCAN, with no atom moved, and made its orbitals self-consistent in the dielectric-dependent hybrid DD-RSH-CAM. Here its share of exact exchange falls from 100% at short range to 32.5% at long range, and the rest is PBE's. The share is half way down when two electrons are 0.36 Å apart."], "values": {"band_gap_by_DD-RSH-CAM_in_eV": 7.05, "excess_of_the_least_direct_gap_over_the_band_gap_by_DD-RSH-CAM_in_eV": 0.13, "electronic_permittivity_by_r²SCAN": 3.07, "inverse_range_of_the_screening_in_Å⁻¹": 1.33}, "structure": {"cell": {"a": 12.209, "b": 6.704, "c": 14.573, "beta": 90.2}, "sites": [["Na", "8f", 0.1266, 0.1345, 0.465], ["Zn", "4e", 0, 0.2315, 0.25], ["Zn", "8f", 0.0075, 0.3122, 0.868], ["Se", "8f", 0.1403, 0.33, 0.0682], ["Se", "8f", 0.1813, 0.1014, 0.7313], ["O", "8f", 0.0301, 0.4009, 0.14], ["O", "8f", 0.0679, 0.2107, 0.9845], ["O", "8f", 0.0982, 0.0879, 0.6368], ["O", "8f", 0.1274, 0.3088, 0.7808], ["O", "8f", 0.1283, 0.0892, 0.2964], ["O", "8f", 0.1752, 0.4515, 0.524]], "relaxed_in": "r²SCAN", "starting_structure": "a measured one from the Crystallography Open Database"}, "notes_on_the_results": {"notes": ["The share at long range is the inverse of the electronic permittivity, which by perturbation theory in r²SCAN is 3.07, the mean of the principal values 2.94, 3.13 and 3.15.", "The inverse range, μ = 1.33 Å⁻¹, is fitted to the screening, as calculated at 1362 wavevectors in the random-phase approximation on r²SCAN's bands.", "Band gap in DD-RSH-CAM, with spin–orbit coupling: 7.05 eV, indirect, from the zone-boundary point k = (1, 0, 0) to a point near k = (0, 0.22, 0). The least direct gap is 7.18 eV, at a point near k = (0.88, 0, −0.3). Without the coupling the band gap is the same. Here k is in the reciprocal axes of the conventional cell."]}, "run_times": {"this_calculation": ["r²SCAN DFPT permittivity and Born charges with their ground state (42 atoms, 16 k-points, further k-points of its own for the field's response): 56 s on 16 vCPUs (Intel Xeon).", "RPA@r²SCAN dielectric matrix at one q-point with its ground state (42 atoms, 3 k-points, 2,488 empty bands, 100 eV screening cutoff): 5.5 min on 16 vCPUs (Intel Xeon).", "DD-RSH-CAM single point (42 atoms, 9 k-points): 4.8 min on 16 vCPUs (AMD EPYC).", "DD-RSH-CAM's screened stand-in single point with band energies (42 atoms, 9 k-points, bands at 8 k-points): 8.8 min on 16 vCPUs (AMD EPYC).", "r²SCAN+SOC single point with band energies (42 atoms, 15 k-points, with a search for the band edges over many further k-points): 49 s on 16 vCPUs (AMD EPYC).", "DD-RSH-CAM+SOC single point (42 atoms, 9 k-points): 16 min on 32 vCPUs (AMD EPYC).", "DD-RSH-CAM's screened stand-in+SOC single point with band energies (42 atoms, 9 k-points, bands at 3 k-points): 46 min on 8 vCPUs (AMD EPYC).", "Together these used 20 vCPU-hours."]}}